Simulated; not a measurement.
{"formula": "NbPd6Cu5", "space_group": "Cmmm", "property": "electric field gradients and quadrupole couplings", "method": {"name": "r²SCAN", "program": "our DFT code", "known_error": "In our tests on 74 crystals, 83 quadrupole couplings of various elements lay typically 10% from the measured ones, and within 25% four times in five, though small ones can be far off."}, "notes": ["The gradients are for atoms at rest. Vzz is the tensor's principal value of largest size. A coupling is the size of eQVzz/h, for the isotope's tabulated quadrupole moment Q (Stone, IAEA, INDC(NDS)-0833, 2021). A site's number counts its element's sites in the structure's order."], "caution": "Some of these results are doubtful; see the notes after them.", "values": {"sites": {"Nb": {"Vzz_1e21_V_per_m2": 1.92, "asymmetry": 0.28, "isotope": "93Nb", "quadrupole_coupling_size_MHz": 14.9, "highest_NQR_line_MHz": 2.46}, "Pd1": {"Vzz_1e21_V_per_m2": -7.39, "asymmetry": 0.65, "isotope": "105Pd", "quadrupole_coupling_size_MHz": 118, "highest_NQR_line_MHz": 33.0}, "Pd2": {"Vzz_1e21_V_per_m2": 7.64, "asymmetry": 0.25, "isotope": "105Pd", "quadrupole_coupling_size_MHz": 122, "highest_NQR_line_MHz": 36.1}, "Cu1": {"Vzz_1e21_V_per_m2": 0.96, "asymmetry": 0.46, "Vzz_axis": "along a", "isotope": "63Cu", "quadrupole_coupling_size_MHz": 5.11, "highest_NQR_line_MHz": 2.64}, "Cu2": {"Vzz_1e21_V_per_m2": -2.59, "asymmetry": 0.17, "Vzz_axis": "along c", "isotope": "63Cu", "quadrupole_coupling_size_MHz": 13.8, "highest_NQR_line_MHz": 6.93}, "Cu3": {"Vzz_1e21_V_per_m2": 1.08, "asymmetry": 0.8, "Vzz_axis": "along b", "isotope": "63Cu", "quadrupole_coupling_size_MHz": 5.74, "highest_NQR_line_MHz": 3.16}}}, "structure": {"cell": {"a": 3.958, "b": 11.834, "c": 7.037}, "sites": [["Nb", "2a", 0, 0, 0], ["Pd", "4l", 0, 0.5, 0.251], ["Pd", "8n", 0, 0.167, 0.2528], ["Cu", "2d", 0, 0, 0.5], ["Cu", "4i", 0, 0.3307, 0], ["Cu", "4j", 0, 0.3355, 0.5]], "relaxed_in": "r²SCAN", "starting_structure": "a calculated one from the Alexandria database"}, "ground_state": {"method": "r²SCAN", "program": "our DFT code", "energy_above_hull_meV_per_atom": 9, "magnetic_order": "none"}, "notes_on_the_results": {"notes": ["At Cu3, a coarser mesh of k-points changes the gradient by 5%.", "By Löwdin's projections, Cu1's d orbitals hold 9.79 electrons, and dxy + dx²−y² − (dxz + dyz)/2 − dz² is −0.02, with z along the axis of Vzz; Cu2's d orbitals hold 9.73 electrons, and dxy + dx²−y² − (dxz + dyz)/2 − dz² is −0.03, with z along the axis of Vzz; Cu3's d orbitals hold 9.79 electrons, and dxy + dx²−y² − (dxz + dyz)/2 − dz² is −0.01, with z along the axis of Vzz. These counts move charge from anions to cations, so they compare only between sites with like neighbours, and to about 0.03 electron. A positive imbalance makes Vzz more positive, but uneven p orbitals, which aren't counted, often outweigh it.", "The gradient at Pd1 and Pd2 is what is left of large parts that cancel. In our repeats of gradients over 0.3 × 10²¹ V/m² that passed our other checks, our DFT code's and VASP's sizes differed by over a quarter at 3 of 36 sites of Pd and 12 of 55 of Pt.", "At Nb, Pd1 and Pd2, a coarser mesh of k-points may change the gradient by up to a quarter, or by 0.04 × 10²¹ V/m² where it is small."]}, "run_times": {"this_property": ["Our DFT code, r²SCAN single point with electric field gradients (12 atoms, 1,152 k-points): 27 s on 16 vCPUs (AMD EPYC).", "Our DFT code, r²SCAN single point with electric field gradients (12 atoms, 540 k-points): 70 s on 4 vCPUs (Intel Xeon).", "Our DFT code, r²SCAN single point (12 atoms, 540 k-points): 1.7 min on 4 vCPUs (Intel Xeon).", "Together these used 19 vCPU-minutes."]}}